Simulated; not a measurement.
{"material": "amorphous Si₀.₇Mg₀.₃O₁.₇ on SiGe", "family": "amorphous insulators on silicon, germanium and other cubic channels", "design": {"channel": "SiGe", "host": "Si", "guest": "Mg", "share": 0.3, "nitrogen": 0}, "what": "one cell of amorphous Si₀.₇Mg₀.₃O₁.₇", "formula": "Mg13O75Si31", "method": "Quenched from the melt with the learned potential PET-MAD, which also gave the vibrations, and relaxed with its cell in r²SCAN (our DFT code). The gap with vibrations is from one snapshot, so its difference from the gap at rest is noisy. A gap is at Γ. It passes over one filled level for every 20 anions, and up to as many empty ones that are spread over fewer than ten atoms. The optical permittivity is from r²SCAN in VASP.", "check_against_measurements": {"summary": "This method failed its check, against internal photoemission from one group on 12 channels and photoemission from seven groups on silicon. Between channels, a change in the insulator's conduction edge over the channel's valence edge was 0.68 eV off (root mean square), where 0.5 was allowed and predicting no change gives 0.70. A change of insulator was 0.69 eV off for electrons, against 0.64, and 0.87 for holes, against 0.92. Without silica, both were about twice as far off as predicting no change. Against internal photoemission, the conduction edges of insulators other than silica lay 0.5 eV too low on silicon, on average, and 0.5 eV too high on germanium. Barriers for holes were 0.7 eV too high on average, and Al₂O₃'s and HfO₂'s on silicon 0.9 to 2.3 eV too high. Nine of the alloy channels weren't compared, SiGe among them. The channel's gap, which the barrier for electrons subtracts, is unchecked, as are the density, the permittivity and the bonds.", "properties": {}}, "caveats": ["By our own rule, a cell is partly crystallised if its cations' strongest Bragg peak is over half a perfect crystal's. Glassy ones have 0.15 to 0.4 of it, and some lie between.", "The hybrid's gaps of these glasses can miss those of real films by about 2 eV either way. Silica's is 9.9 eV against a measured 8.9 (Afanas'ev and Stesmans, 2000)."], "quench_ps": 14.1, "partly_crystallised": false, "density_g_cm3": 2.362, "optical_permittivity_zz": 2.228, "gap_ev": {"r2scan": 4.793, "hse06": 5.897, "dielectric_dependent_pbe0": 8.664, "dielectric_dependent_pbe0_with_vibrations": 8.506}, "cations": {"Mg": {"anions_around": 4.385, "median_bond_angstrom": 2.02}, "Si": {"anions_around": 4.0, "median_bond_angstrom": 1.628}}, "largest_force_left_ev_angstrom": 0.051, "structure_from_learned_potential": {"lattice_angstrom": [[11.931, 0.0, 0.0], [0.0, 11.931, 0.0], [0.0, 0.0, 11.931]], "sites_fractional": [["Mg", 0.5837, 0.0792, 0.5833], ["O", 0.3438, 0.6796, 0.0627], ["Mg", 0.479, 0.8724, 0.3805], ["O", 0.1894, 0.3588, 0.7496], ["O", 0.588, 0.0088, 0.4264], ["O", 0.25, 0.9126, 0.7725], ["O", 0.9572, 0.412, 0.1856], ["Si", 0.6591, 0.3018, 0.0959], ["O", 0.3031, 0.1595, 0.4911], ["Mg", 0.4502, 0.6656, 0.8943], ["O", 0.0525, 0.5354, 0.7464], ["O", 0.8921, 0.4804, 0.4739], ["O", 0.4012, 0.2249, 0.1804], ["O", 0.1404, 0.6328, 0.0014], ["Si", 0.2744, 0.931, 0.2543], ["O", 0.6457, 0.9739, 0.9509], ["O", 0.4866, 0.2098, 0.6159], ["O", 0.2019, 0.8511, 0.0146], ["O", 0.8441, 0.1194, 0.7918], ["O", 0.8038, 0.0819, 0.4317], ["O", 0.7858, 0.5156, 0.276], ["O", 0.7601, 0.9286, 0.2894], ["O", 0.7573, 0.5346, 0.6899], ["O", 0.5261, 0.7804, 0.5405], ["O", 0.9266, 0.2723, 0.4349], ["Mg", 0.455, 0.7713, 0.1415], ["Si", 0.0675, 0.3817, 0.1109], ["O", 0.761, 0.3891, 0.0917], ["Mg", 0.5432, 0.3612, 0.5129], ["Si", 0.7857, 0.6369, 0.6056], ["Si", 0.9347, 0.0419, 0.7147], ["O", 0.2502, 0.3113, 0.3437], ["Si", 0.0968, 0.9075, 0.0868], ["O", 0.3232, 0.0242, 0.1657], ["O", 0.6079, 0.9447, 0.6662], ["O", 0.6227, 0.4653, 0.8603], ["Si", 0.3387, 0.2749, 0.4379], ["Si", 0.2437, 0.7819, 0.7423], ["O", 0.5533, 0.3392, 0.0188], ["O", 0.0933, 0.039, 0.0479], ["O", 0.7223, 0.8254, 0.0986], ["Si", 0.6444, 0.8418, 0.593], ["Mg", 0.7714, 0.2407, 0.4648], ["O", 0.1476, 0.9049, 0.2168], ["Si", 0.4468, 0.6957, 0.6215], ["O", 0.1878, 0.9903, 0.581], ["O", 0.7359, 0.6107, 0.4812], ["O", 0.5739, 0.8029, 0.2602], ["Si", 0.7504, 0.2014, 0.7404], ["O", 0.1179, 0.7427, 0.7074], ["Mg", 0.8636, 0.7487, 0.0318], ["O", 0.4226, 0.5879, 0.536], ["O", 0.4747, 0.1001, 0.0152], ["O", 0.2927, 0.9738, 0.3849], ["Mg", 0.2656, 0.2502, 0.8471], ["Si", 0.1837, 0.016, 0.7156], ["Si", 0.3137, 0.5126, 0.5104], ["Si", 0.1272, 0.1643, 0.0155], ["Si", 0.5281, 0.2669, 0.7283], ["Si", 0.7224, 0.9773, 0.4109], ["O", 0.106, 0.0928, 0.4009], ["O", 0.05, 0.3756, 0.5914], ["Si", 0.4718, 0.3231, 0.2403], ["Si", 0.0098, 0.6642, 0.7292], ["Mg", 0.3283, 0.516, 0.0969], ["O", 0.9766, 0.137, 0.6255], ["O", 0.0768, 0.4335, 0.3798], ["O", 0.597, 0.9955, 0.1601], ["O", 0.4231, 0.4425, 0.2099], ["O", 0.7846, 0.3338, 0.7653], ["O", 0.0574, 0.0134, 0.7722], ["O", 0.3247, 0.7548, 0.6369], ["O", 0.3628, 0.83, 0.2602], ["O", 0.4984, 0.6621, 0.7378], ["O", 0.7316, 0.8673, 0.4918], ["O", 0.2345, 0.1378, 0.7347], ["O", 0.917, 0.6718, 0.6263], ["O", 0.6913, 0.3908, 0.4427], ["O", 0.4209, 0.5048, 0.9508], ["Si", 0.1947, 0.4319, 0.3175], ["O", 0.5346, 0.7782, 0.9901], ["Si", 0.6945, 0.4345, 0.7493], ["Si", 0.8442, 0.4814, 0.1539], ["Si", 0.5088, 0.4117, 0.9157], ["O", 0.9825, 0.8448, 0.0708], ["O", 0.4441, 0.3196, 0.8259], ["Si", 0.7725, 0.4969, 0.4104], ["Si", 0.6032, 0.0645, 0.0425], ["O", 0.716, 0.7426, 0.6593], ["O", 0.0945, 0.2481, 0.1189], ["O", 0.8727, 0.5844, 0.0703], ["O", 0.1789, 0.4468, 0.182], ["O", 0.4644, 0.2865, 0.3783], ["O", 0.2705, 0.527, 0.3819], ["O", 0.2716, 0.1741, 0.0067], ["O", 0.6059, 0.3025, 0.2214], ["O", 0.8761, 0.9286, 0.6835], ["Mg", 0.9648, 0.1149, 0.4625], ["Si", 0.665, 0.8851, 0.2067], ["O", 0.9441, 0.6935, 0.843], ["O", 0.6849, 0.1735, 0.0564], ["Si", 0.1317, 0.4503, 0.6748], ["O", 0.748, 0.7797, 0.9025], ["Si", 0.6545, 0.8388, 0.9748], ["O", 0.0984, 0.211, 0.8953], ["Si", 0.988, 0.3851, 0.4684], ["Mg", 0.0052, 0.567, 0.9514], ["Si", 0.2141, 0.0553, 0.4642], ["Mg", 0.8302, 0.8079, 0.7723], ["O", 0.2137, 0.5294, 0.5991], ["O", 0.6225, 0.1961, 0.7978], ["O", 0.3597, 0.3818, 0.5259], ["O", 0.0596, 0.4233, 0.9877], ["Mg", 0.0809, 0.2239, 0.7313], ["O", 0.718, 0.1857, 0.6094], ["O", 0.2893, 0.7194, 0.8573], ["Si", 0.2345, 0.7224, 0.9901], ["Si", 0.3676, 0.1281, 0.0941], ["O", 0.59, 0.3829, 0.6723]]}, "structure_after_r2scan": {"lattice_angstrom": [[11.919, -0.224, -0.21], [-0.224, 11.947, 0.283], [-0.21, 0.283, 11.799]], "sites_fractional": [["Mg", 0.5821, 0.074, 0.5902], ["O", 0.3521, 0.6813, 0.0616], ["Mg", 0.4892, 0.8651, 0.3869], ["O", 0.1999, 0.37, 0.7541], ["O", 0.5877, 0.0095, 0.43], ["O", 0.2585, 0.9217, 0.7646], ["O", 0.9515, 0.3985, 0.189], ["Si", 0.6513, 0.302, 0.101], ["O", 0.2992, 0.1568, 0.4885], ["Mg", 0.4542, 0.6693, 0.8974], ["O", 0.0605, 0.5405, 0.7325], ["O", 0.8968, 0.4824, 0.4804], ["O", 0.4004, 0.2119, 0.1858], ["O", 0.1575, 0.6171, 0.9985], ["Si", 0.2747, 0.9236, 0.2575], ["O", 0.646, 0.983, 0.952], ["O", 0.4875, 0.2048, 0.6183], ["O", 0.2005, 0.8451, 0.0085], ["O", 0.8482, 0.1163, 0.7995], ["O", 0.8036, 0.0899, 0.4383], ["O", 0.7902, 0.5123, 0.2784], ["O", 0.7572, 0.9444, 0.2926], ["O", 0.7667, 0.5314, 0.6918], ["O", 0.5316, 0.7821, 0.542], ["O", 0.9297, 0.2788, 0.4331], ["Mg", 0.4569, 0.7739, 0.1488], ["Si", 0.0548, 0.3744, 0.1063], ["O", 0.7537, 0.3921, 0.093], ["Mg", 0.5468, 0.3514, 0.5127], ["Si", 0.7891, 0.6378, 0.6041], ["Si", 0.933, 0.0421, 0.7205], ["O", 0.2381, 0.3141, 0.3455], ["Si", 0.1001, 0.899, 0.0812], ["O", 0.3208, 0.0134, 0.1593], ["O", 0.614, 0.937, 0.6745], ["O", 0.6259, 0.4629, 0.8598], ["Si", 0.3325, 0.2775, 0.4381], ["Si", 0.2502, 0.7917, 0.7354], ["O", 0.545, 0.3365, 0.0193], ["O", 0.0949, 0.0329, 0.0454], ["O", 0.7254, 0.8343, 0.1073], ["Si", 0.6515, 0.8407, 0.6], ["Mg", 0.7773, 0.2434, 0.4756], ["O", 0.1497, 0.8872, 0.2137], ["Si", 0.4474, 0.6982, 0.6226], ["O", 0.1719, 0.9928, 0.5766], ["O", 0.7379, 0.6088, 0.4786], ["O", 0.5801, 0.7965, 0.2699], ["Si", 0.7517, 0.198, 0.7509], ["O", 0.1225, 0.7521, 0.7004], ["Mg", 0.8532, 0.7473, 0.0529], ["O", 0.4232, 0.5955, 0.5344], ["O", 0.4686, 0.1015, 0.0106], ["O", 0.2811, 0.9727, 0.3844], ["Mg", 0.2692, 0.2493, 0.8428], ["Si", 0.1784, 0.0198, 0.7114], ["Si", 0.318, 0.5144, 0.5023], ["Si", 0.1229, 0.1624, 0.011], ["Si", 0.5303, 0.2616, 0.7317], ["Si", 0.7217, 0.985, 0.4155], ["O", 0.0991, 0.0957, 0.3879], ["O", 0.0577, 0.3734, 0.5927], ["Si", 0.4648, 0.3203, 0.2371], ["Si", 0.0157, 0.6668, 0.7199], ["Mg", 0.3153, 0.5146, 0.0806], ["O", 0.9741, 0.139, 0.6271], ["O", 0.0783, 0.4487, 0.3791], ["O", 0.5843, 0.9853, 0.1571], ["O", 0.4115, 0.4343, 0.1949], ["O", 0.7866, 0.3303, 0.7763], ["O", 0.0575, 0.0049, 0.7744], ["O", 0.3307, 0.7637, 0.6336], ["O", 0.3672, 0.8289, 0.2709], ["O", 0.4996, 0.6624, 0.7418], ["O", 0.7345, 0.8716, 0.4963], ["O", 0.2273, 0.1445, 0.7266], ["O", 0.9209, 0.6777, 0.6154], ["O", 0.6943, 0.388, 0.4483], ["O", 0.42, 0.5034, 0.9403], ["Si", 0.1908, 0.4364, 0.3117], ["O", 0.5392, 0.782, 0.9936], ["Si", 0.6994, 0.4309, 0.7536], ["Si", 0.8439, 0.4762, 0.1585], ["Si", 0.5067, 0.4123, 0.9106], ["O", 0.9858, 0.8324, 0.0625], ["O", 0.4456, 0.3159, 0.8217], ["Si", 0.7755, 0.4964, 0.4146], ["Si", 0.5966, 0.0656, 0.0419], ["O", 0.7214, 0.7362, 0.6626], ["O", 0.087, 0.2427, 0.1112], ["O", 0.8756, 0.5857, 0.0785], ["O", 0.1684, 0.4435, 0.1742], ["O", 0.4567, 0.2904, 0.3785], ["O", 0.2785, 0.5288, 0.3688], ["O", 0.2679, 0.1769, 0.0062], ["O", 0.5999, 0.3045, 0.2263], ["O", 0.8677, 0.9307, 0.6896], ["Mg", 0.9665, 0.1207, 0.4606], ["Si", 0.6646, 0.8868, 0.2126], ["O", 0.9511, 0.6879, 0.8341], ["O", 0.6779, 0.175, 0.0675], ["Si", 0.14, 0.4573, 0.6716], ["O", 0.7519, 0.7883, 0.9126], ["Si", 0.6582, 0.8477, 0.9779], ["O", 0.0947, 0.2107, 0.8872], ["Si", 0.9918, 0.3917, 0.4678], ["Mg", 0.0032, 0.5779, 0.9605], ["Si", 0.2058, 0.055, 0.4563], ["Mg", 0.8375, 0.8022, 0.7819], ["O", 0.2177, 0.5336, 0.5858], ["O", 0.6233, 0.1897, 0.8066], ["O", 0.3594, 0.3831, 0.5247], ["O", 0.0316, 0.4237, 0.9836], ["Mg", 0.0807, 0.2349, 0.7212], ["O", 0.7168, 0.185, 0.6181], ["O", 0.2946, 0.727, 0.8544], ["Si", 0.2413, 0.7216, 0.9858], ["Si", 0.3653, 0.124, 0.0923], ["O", 0.5946, 0.3785, 0.673]]}, "run_times": ["r²SCAN and HSE06 on the channel's crystal in our DFT code (8 atoms): 40 s on 16 vCPUs (AMD EPYC).", "melt, quench and vibrations of the glass with PET-MAD, 6 runs (119 atoms): 2,478 to 2,575 s each on 4 vCPUs (AMD EPYC).", "r²SCAN relaxation of the glass in our DFT code, 6 runs (119 atoms): 84 to 289 s each on 16 vCPUs (AMD EPYC).", "levels of the glass in our DFT code, once with HSE06 and twice with dielectric-dependent PBE0, 6 runs (119 atoms): 257 to 471 s each on 16 vCPUs (AMD EPYC, Intel Xeon).", "melt and quench of the insulator on the channel with PET-MAD, 10 runs (239 atoms): 712 to 1,628 s each on 16 vCPUs (AMD EPYC, Intel Xeon).", "r²SCAN relaxation of the stack in our DFT code, 10 runs (239 atoms): 138 to 617 s each on 16 vCPUs (AMD EPYC, Intel Xeon)."]}